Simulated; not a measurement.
{"material": "amorphous Ge₂₈Te₇₂", "family": "selector and phase-change alloys", "design": {"base": "Te", "second": "Ge", "second_percent": 28, "third": null, "third_percent": 0, "fourth": null, "fourth_percent": 0}, "nominal_atomic_percent": {"Ge": 28.0, "Te": 72.0}, "method": "A learned potential (a NEP) cooled 6 melts of about 100 atoms (starting temperature 1200 K) at 0.7 K/ps, under 0.3 GPa, and another, PET-MAD, annealed them. r²SCAN+rVV10 then relaxed each glass's atoms and volume at 0 K. The melts were cooled under a load, which was chosen to bring six trial glasses near their measured densities. So fast a quench leaves more disorder than a real glass has, and the composition may really crystallise or unmix. The cells were relaxed in r²SCAN+rVV10 at one k-point, without spin, first by VASP and then more tightly by our DFT code, which moved a cell's atoms by up to 1.27 Å. The density, the neighbours, the spectrum and HSE06's levels are our DFT code's, of the cells as it left them. The moduli, the formation energy and any dielectric constant are VASP's, of the cells as VASP had left them. A cell counts as relaxed if no force is over 0.15 eV/Å. A learned potential proposes how the ions follow a strain or a field, and directions in which it slides are pinned. That can leave one cell's modulus a fifth too high. The moduli are Voigt's averages, an upper bound. Neighbours are counted within 0.4 Å of the sum of their covalent radii but not across four-membered rings, and their means are over the atoms. The mean bond length averages each kind of bond's median. The formation energy is from the elements' crystals and molecules, whose runs had their own cutoff and k-meshes, with no correction. The electrons' responses are plain r²SCAN's. The spectrum is our DFT code's, of independent electrons on a 2×2×2 mesh, with the empty bands raised by HSE06's shift. Tauc's line is fitted where α is 100,000 to 400,000 per cm. The index is at 1550 nm, from that spectrum alone. The index leaves out the defects' absorption, below the Tauc gap or under 0.25 eV in r²SCAN. A nearly gapless cell's index can be a fifth from the others'. In plain r²SCAN the mean gap of the cells is 0.45 eV at Γ, but 0.30 eV on the spectrum's mesh, so a gap at Γ can overstate a cell's band gap.", "check_against_measurements": {"summary": "Against measurements on chalcogenide films and glasses, this method's mean error, and its root-mean-square error in a change, were: density 3% low and 4% (32 cases, and 1 with no value); Young's modulus 14% low and 20% (32 cases); index 7% high and 11% (18 cases); dielectric constant κ 4% high and 24% (8 cases, and 2 with no value); Tauc gap 22% low and 29% (27 cases). Over amorphous materials of all sorts, they were 1% high and 2% for 50 bond lengths, and 1% high and 13% for 53 coordination numbers. Between like materials the Tauc gap did no better than predicting no change. There were too few cases to judge dielectric constant κ. No formation energy or thermal conductivity was compared. The check didn't have our DFT code's relaxation, spectra and levels, so the errors with those are untested.", "properties": {"density": {"bar": "met", "least_change_taken_as_resolved": "10%"}, "Young's modulus": {"bar": "missed, with an error in a change of 20%, against a bar of 13% and 44% for predicting no change", "least_change_taken_as_resolved": "22%"}, "refractive index": {"bar": "missed, with an error in a change of 11%, against a bar of 3.5% and 22% for predicting no change", "least_change_taken_as_resolved": "13%"}, "mean bond length": {"bar": "missed, with an error in a change of 2.7% among films, against a bar of 2% and 22% for predicting no change", "least_change_taken_as_resolved": "4%"}, "mean coordination number": {"bar": "missed, with an error in a change of 13% (15% among films), against a bar of 10% and 69% for predicting no change", "least_change_taken_as_resolved": "17%"}}, "failed": {"Tauc gap, between like materials": "an error in a change of 29%, against a bar of 9% and 24% for predicting no change"}}, "density_g_per_cm3": {"mean": 5.451, "standard_error": 0.035, "cells": 6}, "youngs_modulus_gpa": null, "refractive_index": {"mean": 4.524, "standard_error": 0.104, "cells": 6}, "static_dielectric_constant": {"mean": 26.047, "standard_error": 2.326, "cells": 2}, "tauc_gap_ev": {"mean": 0.588, "standard_error": 0.034, "cells": 6}, "mean_coordination": {"mean": 2.663, "standard_error": 0.034, "cells": 6}, "mean_bond_length_angstrom": {"mean": 2.69, "standard_error": 0.011, "cells": 6}, "formation_energy_ev_per_atom": {"mean": 0.066, "standard_error": 0.002, "cells": 6}, "reuss_lower_bound_on_youngs_modulus_gpa": null, "neighbours": {"Ge": {"Ge": {"number": 0.167, "median_distance_angstrom": 2.538}, "Te": {"number": 3.512, "median_distance_angstrom": 2.644}}, "Te": {"Ge": {"number": 1.366, "median_distance_angstrom": 2.644}, "Te": {"number": 0.903, "median_distance_angstrom": 2.839}}}, "spectrum": {"note": "Near and below the gap it includes the defect states that so fast a quench leaves. There one cell's transition can dominate, and so coarse a mesh can exaggerate it. Points that those lowest transitions dominate are left out.", "photon_energy_ev": [0.1, 1.1, 1.6, 2.1, 2.6, 3.1, 3.6], "epsilon_2": [0.0, 7.885, 13.729, 16.376, 15.575, 13.743, 12.453]}, "each_cells_hse06_gap_between_levels_at_gamma_ev": [0.723, 0.741, 0.75, 0.746, 0.723, 0.491], "hse06_shift_of_the_spectrum_ev": 0.307, "each_cells_refractive_index": [4.453, 4.605, 4.559, 4.897, 4.505, 4.098], "notes_on_the_results": {"why_null": "Values of youngs_modulus_gpa and reuss_lower_bound_on_youngs_modulus_gpa that aren't known to be sound are left out.", "remarks": ["Cell 3 gave no response to a field. As VASP had left it, its gap in r²SCAN is under 0.25 eV, which is too narrow for a finite field.", "Cell 4 gave no response to a field. As VASP had left it, its gap in r²SCAN is under 0.25 eV on the spectrum's finer mesh, which is too narrow for a finite field, and its response is left out.", "HSE06's highest filled and lowest empty levels at Γ may be a defect's.", "HSE06's shift is how much further apart it puts the six levels on each side of the gap, on average, than r²SCAN does.", "Tauc's line is fitted to the cells' mean r²SCAN spectrum of independent electrons, raised by HSE06's shift, where α is 100,000 to 400,000 cm⁻¹.", "The cells that have a spectrum have a mean density of 5.451 g/cm³.", "These cells' mean spectrum absorbs at the index's wavelength (α is about 30,000 cm⁻¹), so that figure is the real part."]}, "run_times": ["melt and quench on a learned NEP in LAMMPS, and an anneal on PET-MAD-S 1.6, 6 runs (100 atoms): 1,049 to 1,084 s each on 4 vCPUs (AMD EPYC).", "r²SCAN+rVV10 relaxation in our DFT code, 6 runs (100 atoms): 67 to 559 s each on 8 vCPUs (AMD EPYC, Intel Xeon).", "r²SCAN optical spectrum and HSE06 levels in our DFT code, 6 runs (100 atoms): 129 to 469 s each on 16 vCPUs (AMD EPYC, Intel Xeon)."]}